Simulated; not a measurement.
{"formula": "AgCrF4", "space_group": "P2_1/c", "property": "lattice thermal conductivity", "of": {"temperature_K": 600}, "method": {"name": "the phonons' Boltzmann equation with three-phonon, four-phonon and isotope scattering but none by spins, and wave-like tunnelling between branches, on forces from r²SCAN+U", "program": "The DFT code, phono3py 4.13 and FourPhonon 1.3, with our own scripts for the force constants", "known_error": "In our tests near 300 K, some in PBEsol, crystals that were too anharmonic for this method or had imaginary modes came out at 0.3 to 4 times the measured value."}, "notes": ["The crystal is taken as perfectly ordered, and any mixing of its elements on one kind of site, as in a solid solution, would usually lower the conductivity, and greatly if their masses differ widely.", "The forces are those of the ferromagnetic state that was calculated, at 0 K. Heat that the spins carry is left out, and so is their scattering of phonons. That scattering would lower the lattice's part, above all where the spins are disordered. In our test at 300 K, MnF₂, MnO and MnTe, and NiO and Fe₂O₃ with a U, came out at 0.7 to 1.4 times their measured conductivities, but Cr₂O₃ at 3.4 times.", "Wavevectors q are in the reciprocal axes of the conventional cell.", "The remaining notes are on the crystal's structure and ground state.", "In our tests on five chlorides and bromides, the gap in r²SCAN with a U was up to 1.5 eV too narrow. We have tested no fluoride, whose gap may be several eV too narrow.", "r²SCAN+U can choose the wrong magnetic order, or give one to a crystal that really has none."], "caution": "Some of these results are doubtful; see the notes after them.", "structure": {"cell": {"a": 5.975, "b": 4.957, "c": 5.253, "beta": 97.3}, "sites": [["Ag", "2a", 0, 0, 0], ["Cr", "2d", 0.5, 0, 0.5], ["F", "4e", 0.2014, 0.1201, 0.4154], ["F", "4e", 0.4104, 0.8167, 0.7958]], "relaxed_in": "r²SCAN+U (U = 1 eV on Cr)", "starting_structure": "a calculated one, made by putting other elements into a structure from the Materials Project or the Crystallography Open Database and relaxing it with the learned potential PET-OMat"}, "values": {"conductivity_W_per_m_K": null}, "ground_state": {"method": "r²SCAN+U", "program": "dft", "energy_above_hull_meV_per_atom": 13, "magnetic_order": "ferromagnetic", "kind_of_order_is_decided_in_this_method": false}, "notes_on_the_results": {"notes": ["The conductivity isn't settled, since at 600 K the calculated widths of its phonons are on average 36.4% of their frequencies, counting none as over 100%, and we trust this perturbation theory only up to 8%. Without four-phonon scattering, whose calculated rates are unsure once they are so high, the mean width would be 15.2%. The fitted force constants give no imaginary phonon.", "The solution itself came to 0.91 W/(m K), as a mean over directions. That and the figures below may be far off, and count as no values. In our tests, crystals that were too anharmonic mostly came out at 0.4 to 0.9 times their measured conductivities, but CuI at 4 times. The force constants were fitted to the forces in 118 randomly displaced supercells, with Born charges found by perturbation theory with PBEsol+U, on the crystal as relaxed in that, with a U of 2.8 eV on Cr.", "By direction, the solution came to 0.69 W/(m K) along a, 1.01 along b and 1.03 along c.", "The heat capacity is 3.07 MJ/(m³ K). In displacements as large as classical thermal motion's, the cubic forces are 28% of the harmonic ones. The strongest bonds set that figure, which says little of a loosely held atom. Over all the modes, most of which carry little heat, the phonons' widths are on average 36.4% of their frequencies, and would be 15.2% without four-phonon scattering. Four-phonon collisions make 37% of the scattering of those that carry the heat.", "Half of the heat is carried by phonons below 355 cm⁻¹, and nine tenths below 500, in a spectrum that reaches 649. Half is carried by free paths of over 0.41 nm, in modes that hold 6.6% of the heat capacity. Half is carried by phonons that are faster than 2.6 km/s, and half by those that live longer than 0.15 ps. These medians follow whichever modes still carry the heat, so more scattering can raise them.", "By frequency, in steps of 100 cm⁻¹ from zero, the shares of the heat are 14, 14, 9, 32, 21 and 7%, with 3% above 600. By branch, counted from the lowest at each wavevector, the first 6 carry 0, 0, 2, 3, 4 and 2%, and the other 30 together 89%.", "These are the 8 modes with the largest shares of the heat on this mesh of 729 wavevectors, each with its number of equivalent wavevectors, its frequency, speed and lifetime, and their joint share: branch 5 at q = (0, 0, 1/9), ×2, 33 cm⁻¹, 4.4 km/s, 0.37 ps, 0.4%; branch 5 at q = (0, 1/9, 0), ×2, 38 cm⁻¹, 4.1 km/s, 0.36 ps, 0.3%; branch 27 at q = (4/9, 2/9, 1/3), ×4, 392 cm⁻¹, 4.8 km/s, 0.18 ps, 0.2%; branch 27 at q = (1/3, 2/9, −1/3), ×4, 392 cm⁻¹, 4.7 km/s, 0.18 ps, 0.2%; branch 27 at q = (4/9, 1/3, 2/9), ×4, 393 cm⁻¹, 4.8 km/s, 0.18 ps, 0.2%; branch 27 at q = (2/9, 2/9, 1/3), ×4, 394 cm⁻¹, 4.7 km/s, 0.19 ps, 0.2%; branch 27 at q = (4/9, 2/9, −1/3), ×4, 392 cm⁻¹, 4.8 km/s, 0.18 ps, 0.2%; branch 27 at q = (1/3, 2/9, 1/3), ×4, 393 cm⁻¹, 4.8 km/s, 0.18 ps, 0.2%. The modes nearest Γ also stand for the longer waves that the mesh misses, so their shares, and those of the lowest frequencies, depend on the mesh. The four-phonon rates are sampled at random, so the lifetime and share of a mode that is scattered mostly that way can be far off.", "It would be 31% higher without four-phonon scattering, the same with one isotope of each element, and the same by relaxation times, which treat every collision as resisting the flow. Tunnelling between modes gives 69% of it, or 0.63 W/(m K), which is left out of the shares of the heat above. In grains of 100 nm, whose walls scatter every phonon, it is 0.91 W/(m K), or 100% as much. That includes 0.63 W/(m K) of tunnelling, which was calculated again with the walls' scattering added to the modes' widths. Of the heat in those grains, tunnelling aside, half is carried below 355 cm⁻¹ and nine tenths below 500, and the lowest three branches carry 2%. With tunnelling, the conductivity within such a grain is 0.69 W/(m K) along a, 1.01 along b and 1.02 along c. Tunnelling isn't calculated again for the mean values without four-phonon scattering and with one isotope of each element, but is held at 0.63 W/(m K).", "By the fitted force constants, the lowest optical mode at Γ is 14 cm⁻¹, with 88% of its kinetic energy on Ag; and the lowest mode of the waves that double the cell, at q = (1/2, 1/2, 1/2), is 9 cm⁻¹, with 99% of its kinetic energy on Ag. Under 40 cm⁻¹ the fit can be off by tens of cm⁻¹, and can hide a weak instability. A mode can be low because its atoms are heavy, so these shares needn't show which atom is held most loosely.", "At 600 K its phonons are strongly damped. Heat then also shifts their frequencies, which is left out, and can change the value by a third or more.", "A separate calculation of its harmonic spectrum, by frozen waves, found no imaginary mode at its own wavevectors.", "The remaining notes are on the crystal's structure and ground state.", "The crystal's relaxation moved far from the starting structure.", "The magnetic order is undecided, since the lowest states are too close to rank with confidence.", "The gap depends on the order: in r²SCAN+U and on the same k-points, another state, with opposed spins and no net moment, has a gap that is 0.44 eV wider."]}, "run_times": {"this_property": ["Drawing of randomly displaced supercells: 1 s on 4 vCPUs (AMD EPYC).", "r²SCAN+U single point, 122 runs (spin-polarised): from 12 s (36 atoms, 18 k-points) to 48 s (60 atoms, 18 k-points) on 16 vCPUs, summing to 48 min.", "PBEsol+U single point, 2 runs (12 atoms, spin-polarised): 14 s (60 k-points) and 32 s (250 k-points) on 4 vCPUs (AMD EPYC).", "PBEsol+U relaxation (12 atoms, 60 k-points, spin-polarised, 6 steps): 25 s on 4 vCPUs (AMD EPYC).", "PBEsol+U single point with band energies, 2 runs (12 atoms, 250 k-points, spin-polarised): 10 s (bands at 21 k-points) and 15 s (bands at 127 k-points) on 16 vCPUs (AMD EPYC).", "PBEsol+U DFPT permittivity and Born charges with their ground state (12 atoms, 160 k-points, further k-points of its own for the field's response, spin-polarised): 45 s on 16 vCPUs (AMD EPYC).", "phono3py and FourPhonon, phonon Boltzmann transport with three-phonon scattering and randomly sampled four-phonon processes, after a fit of force constants to given forces (12 atoms, 729 three-phonon q-points): 6.5 min on 16 vCPUs (AMD EPYC).", "Together these used 15 vCPU-hours."]}}